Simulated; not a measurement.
{"formula": "Mg3NF3", "space_group": "Pm-3m", "property": "surface energy and band edges", "of": {"face": "(2 1 0)", "termination": "half a plane of MgF2, with Mg2NF at 0.94 Å beneath it as cut"}, "method": {"name": "r²SCAN on a slab, with HSE06 for the band edges that are marked so", "program": "dft", "known_error": "In our tests on ten faces, ionisation energies were on average 0.4 eV off in HSE06 and 0.8 in r²SCAN, and up to 1.1 and 1.7 too low (MgO), and seven faces' affinities 0.3 and 0.4 eV off on average, and up to 0.9 and 1.2; the surface energy is untested."}, "notes": ["The band edges are the crystal's own, and leave out the face's states in the gap.", "The cut leaves half of one plane on each side, and a face that ends in a whole plane can have very different values.", "The cut breaks 17.7 Mg–F (2.10 Å) and 7.6 Mg–N (2.10 Å) bonds per nm², for the two new faces together.", "The slab is bare and stoichiometric. A learned potential (PET-OMat) chose its cut and starting positions, from which r²SCAN relaxed it, with its middle held. A reconstruction may have been missed.", "The remaining notes are on the crystal's structure and ground state.", "The gap in r²SCAN is typically 20 to 30% too narrow, by our tests."], "caution": "Some of these results are doubtful; see the notes after them.", "values": {"surface_energy_J_per_m2": 1.47, "ionisation_energy_eV": 5.76, "electron_affinity_eV": 1.29, "ionisation_energy_hse06_eV": 6.4, "electron_affinity_hse06_eV": 1.04, "gap_at_face_eV": 2.31, "filled_surface_states_above_valence_top_eV": 1.24, "empty_surface_states_below_conduction_bottom_eV": 0.92, "tensile_surface_stress_averaged_over_directions_N_per_m": 0.3, "outer_atoms_move_out_from_slab_middle_A": {"Mg": 0.4, "F": {"least": 0.08, "greatest": 0.87}}}, "structure": {"cell": {"a": 4.205}, "sites": [["Mg", "3c", 0, 0.5, 0.5], ["N", "1b", 0.5, 0.5, 0.5], ["F", "3d", 0.5, 0, 0]], "relaxed_in": "r²SCAN", "starting_structure": "a measured one from the Crystallography Open Database", "slab": {"atoms": 126, "thickness_A": 16.9, "surface_cell": {"a": 8.41, "b": 9.4, "gamma": 90.0}}}, "ground_state": {"method": "r²SCAN", "program": "dft", "energy_above_hull_meV_per_atom": 0, "magnetic_order": "none"}, "notes_on_the_results": {"notes": ["Relaxing moves F atoms by up to 2.2 Å, so the values are of a face that has rearranged, and may no longer end as it was cut.", "Another cut of this face gives 1.4 J/m², as the mean of its two sides."]}, "run_times": {"this_property": ["The learned potential PET-OMat, first guess at the structure, which DFT may not use (7 atoms): 8 s on 4 vCPUs (Intel Xeon).", "The learned potential PET-OMat, screening and relaxations of candidate slabs, 3 runs (at most 128 atoms): from 30 s (1 face) to 3.4 min (7 faces) on 16 vCPUs, summing to 5.2 min.", "r²SCAN single point, 13 runs: from 2 s (7 atoms, 150 k-points) to 77 s (42 atoms, 20 k-points, cell with vacuum) on 4 vCPUs, summing to 6.0 min.", "r²SCAN single point, 5 runs (cell with vacuum): from 23 s (63 atoms, 15 k-points) to 62 s (126 atoms, 9 k-points) on 16 vCPUs (AMD EPYC), summing to 2.9 min.", "r²SCAN relaxation in a fixed cell (28 atoms, 16 k-points, cell with vacuum, 5 steps): 12 s on 4 vCPUs (AMD EPYC 9R45).", "r²SCAN relaxation in a fixed cell, 7 runs (cell with vacuum): from 11 s (28 atoms, 12 k-points, 5 steps) to 52 s (84 atoms, 4 k-points, 7 steps) on 16 vCPUs (AMD EPYC), summing to 3.1 min.", "r²SCAN single point with band energies, 4 runs (cell with vacuum): from 17 s (42 atoms, 25 k-points, bands at 23 k-points) to 2.2 min (126 atoms, 9 k-points, bands at 14 k-points) on 16 vCPUs (AMD EPYC), summing to 4.1 min.", "r²SCAN single point with band energies (7 atoms, 5×5×5 k-mesh, bands at 1 k-point): 6 s on 4 vCPUs (AMD EPYC).", "HSE06 single point with band energies (7 atoms, 5×5×5 k-mesh, bands at 2 k-points): 9 s on 16 vCPUs (AMD EPYC).", "HSE06 single point, 3 runs (cell with vacuum): from 38 s (28 atoms, 9 k-points) to 4.3 min (42 atoms, 6 k-points) on 16 vCPUs (AMD EPYC), summing to 6.5 min.", "HSE06 single point (84 atoms, 4 k-points, cell with vacuum): 25 min on 32 vCPUs (AMD EPYC).", "Together these used 20 vCPU-hours.", "These runs were for 4 cuts of its faces together."]}}